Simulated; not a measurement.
{"formula": "Ca2LaAg2Sn2", "space_group": "R-3m", "property": "electric field gradients and quadrupole couplings", "method": {"name": "r²SCAN", "program": "dft", "known_error": "In our tests on 74 crystals, 83 quadrupole couplings of various elements lay typically 10% from the measured ones, and within 25% four times in five, though small ones can be far off."}, "notes": ["The gradients are for atoms at rest. Vzz is the tensor's principal value of largest size. A coupling is the size of eQVzz/h, for the isotope's tabulated quadrupole moment Q (Stone, IAEA, INDC(NDS)-0833, 2021).", "Spin–orbit coupling is left out, which can move the gradients at and beside Sn. In our tests it moved some heavy elements' by next to nothing, and Bi's in Bi₂Se₃ by over half."], "caution": "Some of these results are doubtful; see the notes after them.", "structure": {"cell": {"a": 4.842, "c": 28.39}, "sites": [["Ca", "6c", 0, 0, 0.1296], ["La", "3a", 0, 0, 0], ["Ag", "6c", 0, 0, 0.4069], ["Sn", "6c", 0, 0, 0.2579]], "relaxed_in": "r²SCAN", "starting_structure": "a calculated one from the Alexandria database"}, "values": {"sites": {"Ca": {"Vzz_1e21_V_per_m2": 1.11, "asymmetry": 0.0, "isotope": "43Ca", "quadrupole_coupling_size_MHz": 1.09, "highest_NQR_line_MHz": 0.234}, "La": {"Vzz_1e21_V_per_m2": 1.38, "asymmetry": 0.0, "Vzz_axis": "along c (towards a neighbouring Ca)", "isotope": "139La", "quadrupole_coupling_size_MHz": 6.89, "highest_NQR_line_MHz": 1.48}, "Ag": {"Vzz_1e21_V_per_m2": 10.0, "asymmetry": 0.0}, "Sn": {"Vzz_1e21_V_per_m2": -1.31, "asymmetry": 0.0}}}, "ground_state": {"method": "r²SCAN", "program": "dft", "energy_above_hull_meV_per_atom": 82, "magnetic_order": "none"}, "notes_on_the_results": {"notes": ["At Ca, Ag and Sn, a coarser mesh of k-points may change the gradient by up to a quarter, or by 0.04 × 10²¹ V/m² where it is small."]}, "run_times": {"this_property": ["r²SCAN single point with electric field gradients, 2 runs (7 atoms): 16 s (1,323 k-points) and 27 s (2,646 k-points) on 16 vCPUs (Intel Xeon)."]}}